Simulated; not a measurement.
{"formula": "CdZn3Te4", "space_group": "P-43m", "property": "band gap's change with temperature", "method": {"name": "the non-adiabatic theory of Allen, Heine and Cardona, with r²SCAN's electrons and harmonic phonons from displaced atoms in a supercell, and a learned potential's thermal expansion", "program": "VASP 6.6.1, with our DFT code for the Born charges, the electronic permittivity and the expansion's effect on the gap; UPET 0.3.1 for the learned potentials; phonopy 4.13.0 to test the phonons; and our own scripts for the force constants, the longest polar waves, Fröhlich's estimate and the expansion", "known_error": "In our tests on tetrahedral group IV, III–V and II–VI semiconductors, 12 slopes near 300 K were typically 12% off measurement, mostly too gentle, and 15 zero-point shifts 40% off (most against the values in Miglio et al., arXiv:2011.12765), mostly too large in size, but other crystals may err far more: in LiH the method missed nearly all of the gap's measured fall from 0 to 300 K."}, "notes": ["Each shift, and each change of the cell, is from the static crystal, whose atoms are at rest. A band edge's shift is positive upward in energy. The edges' wave vectors are the ground state's, and a real or warm crystal may order its valleys otherwise. Excitons, spin–orbit coupling and the phonons' anharmonicity are left out.", "The thermal expansion is by the quasi-harmonic approximation to first order, in the learned potential PET-OMAD, on a structure that the potential relaxed and DFT didn't. Its strains are put on the cell that is given, and DFT gives their effect on the gap.", "Such potentials' expansions are typically 10 to 20% off measurement, and sometimes far more.", "The phonons were calculated in one supercell, of 64 atoms and with one wave vector for its electrons, and interpolated to a mesh of 14×14×14, with a correction for longer polar waves.", "The interpolation has the atoms' dipoles but not their quadrupoles, which overstates the piezoelectric coupling to sound, and can steepen the gap's fall by a few hundredths of a meV/K.", "With Te, spin–orbit coupling can change an edge and its shift.", "The vibrations are calculated without rVV10, in the cell that was relaxed with it.", "Fröhlich's binding, αħω, is what the field of the polar phonons alone would give a carrier at its band edge, and is only for comparison. Its mass is the square of the mean of √m over directions and over the edge's bands, a polar phonon's energy from the edge.", "The gap at 300 K is the ground state's gap without spin–orbit coupling plus the shift, so it has that gap's error.", "The remaining notes are on the crystal's structure and ground state.", "The gap in r²SCAN+rVV10 is typically 20 to 30% too narrow, by our tests.", "With spin–orbit coupling a gap in r²SCAN+rVV10 is usually too narrow, so it needn't be nearer the real one than the gap without."], "structure": {"cell": {"a": 6.192}, "sites": [["Cd", "1a", 0, 0, 0], ["Zn", "3c", 0, 0.5, 0.5], ["Te", "4e", 0.2598, 0.2598, 0.2598]], "relaxed_in": "r²SCAN+rVV10", "starting_structure": "an ordered model of a disordered alloy, made by putting other elements into a structure from the Materials Project or the Crystallography Open Database and relaxing it with the learned potential PET-OMat"}, "values": {"slope_at_300_K_meV_per_K": -0.38, "zero_point_shift_meV": -52, "shift_at_300_K_meV": -138, "change_from_0_to_300_K_meV": -86, "band_gap_at_300_K_in_r²SCAN+rVV10_eV": 1.43, "by_vibrations_at_a_fixed_lattice": {"slope_at_300_K_meV_per_K": -0.27, "zero_point_shift_meV": -36, "shift_at_300_K_meV": -100}, "by_thermal_expansion": {"slope_at_300_K_meV_per_K": -0.11, "zero_point_shift_meV": -16, "shift_at_300_K_meV": -38}, "valence_edge_at_a_fixed_lattice": {"at": "Γ", "slope_at_300_K_meV_per_K": 0.13, "zero_point_shift_meV": 21, "shift_at_300_K_meV": 51}, "conduction_edge_at_a_fixed_lattice": {"at": "Γ", "slope_at_300_K_meV_per_K": -0.14, "zero_point_shift_meV": -15, "shift_at_300_K_meV": -49}, "frohlich_coupling": {"hole": 0.58, "electron": 0.26}, "frohlich_binding_meV": {"hole": 14, "electron": 6}, "frohlich_mass_m_e": {"hole": 0.54, "electron": 0.11}, "mean_electronic_permittivity": 7.8, "mean_static_permittivity": 10.4, "mean_polar_phonon_meV": 24, "mean_phonon_meV": 15, "rms_displacement_along_one_axis_pm": {"Zn": {"0 K": 5.0, "300 K": 12.4}, "Cd": {"0 K": 4.6, "300 K": 13.0}, "Te": {"0 K": 4.0, "300 K": 10.7}}, "volume_change_in_a_learned_potential_percent": {"0 K": 0.38, "300 K": 0.92}}, "ground_state": {"method": "r²SCAN+rVV10", "program": "our DFT code", "energy_above_hull_meV_per_atom": 11, "band_gap_eV": 1.57, "band_gap_with_spin_orbit_eV": 1.3, "magnetic_order": "none"}, "notes_on_the_results": {"notes": ["A second learned potential, PET-MAD, gives its own expansion, likewise of a structure that it relaxed, which moves the gap by −15 meV at 0 K and −36 meV at 300 K, with a slope of −0.107 meV/K.", "Halving that mesh moves the shifts at 0 and 300 K by 10 and 3 meV, and the slope by 0.03 meV/K.", "In VASP's runs for the vibrations, the gap between the wave vectors of the ground state's edges is 1.60 eV before any shift."]}, "run_times": {"this_property": ["Our DFT code, r²SCAN single point (8 atoms, 54 k-points): 6 s on 4 vCPUs (AMD EPYC).", "Our DFT code, r²SCAN DFPT permittivity and Born charges with their ground state (8 atoms, 54 k-points, 6×6×6 k-mesh for the density and further k-points of its own for the field's response): 38 s on 4 vCPUs (AMD EPYC).", "The learned potential PET-OMAD, relaxation, and quasi-harmonic phonons in supercells (8-atom unit cell): 58 s on 4 vCPUs (AMD EPYC).", "Our DFT code, r²SCAN+rVV10 single point, 7 runs (8 atoms, 256 k-points): 8 to 13 s each on 4 vCPUs (AMD EPYC), summing to 74 s.", "Our DFT code, r²SCAN+rVV10 single point with band energies, 7 runs (8 atoms, 54 k-points, bands at 26 k-points): 10 to 13 s each on 4 vCPUs (AMD EPYC), summing to 81 s.", "The learned potential PET-MAD, relaxation, and quasi-harmonic phonons in supercells (8-atom unit cell): 75 s on 4 vCPUs (AMD EPYC)."]}}